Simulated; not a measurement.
{"material": "Al2Ti", "structure_type": "space group Cmmm", "space_group": "Cmmm (65)", "method": "Plane-wave PAW DFT, on a perfect, fully ordered crystal. r²SCAN, PBEsol and RPBE each relaxed it at 0 K within its space group, and searched its primitive cell for a lower electronic or magnetic state. Each keeps its own lattice. The main method is r²SCAN, whose lattice and moments any further method takes, with no such search. Spin–orbit coupling is left out unless it's named. Each film or square line is a flawless single crystal at 295 K, with the bulk's bands, and with walls that are assumed to scatter every electron diffusely. Grain boundaries, liners, surface states and confinement are left out, so the narrowest widths only show that model's limit. It's solved in the relaxation-time approximation, in which each state takes the transport time of the nearest patch of the Fermi surface in the bulk's full Boltzmann solution for scattering by phonons. A mean is over 192 evenly spread orientations, as for long grains in series.", "lab_check": "This model passed its lab check on elemental metals' films. With diffuse faces the main method differed from 16 measured rises in resistivity of thin single-crystal films, of 6 elemental metals and nearly all from one laboratory, by 39% on average (12 too low), where our limit for passing is 50%, and gave about half of the one magnet's. It differed from 12 less certain values by a factor of 1.5 on average. An earlier study of this model missed a stricter limit on more films. Lines are unchecked. No compound has a firm check.", "conventional_cell_by_method": {"r²SCAN": {"a_A": 3.9137, "b_A": 12.0748, "c_A": 3.9914}, "PBEsol": {"a_A": 3.9009, "b_A": 12.0533, "c_A": 3.9702}, "RPBE": {"a_A": 3.9624, "b_A": 12.2375, "c_A": 4.039}}, "primitive_cell_in_r²SCAN": {"vectors_A": [[1.9569, -6.0374, 0.0], [1.9569, 6.0374, 0.0], [0.0, 0.0, 3.9914]], "fractional_sites": [["Ti", 0.8436, 0.1564, 0.0], ["Ti", 0.1564, 0.8436, 0.0], ["Al", 0.5, 0.5, 0.0], ["Al", 0.0, 0.0, 0.5], ["Al", 0.6725, 0.3275, 0.5], ["Al", 0.3275, 0.6725, 0.5]]}, "largest_difference_from_a_fuller_solution_on_the_Cartesian_axes_at_5_to_20_nm_percent": {"r²SCAN": 0.7, "PBEsol": 1.0, "RPBE": 0.7}, "widths_nm": [2, 3, 4, 5, 7, 10, 15, 20, 30, 50], "mean_resistivity_uohm_cm": {"r²SCAN": {"bulk": 16.8, "film": [58.7, 46.3, 39.6, 35.4, 30.4, 26.4, 23.2, 21.5, 19.9, 18.6], "line": [113.0, 81.4, 65.4, 55.8, 44.6, 36.1, 29.5, 26.1, 22.8, 20.3]}, "PBEsol": {"bulk": 18.8, "film": [61.2, 48.5, 41.8, 37.5, 32.4, 28.4, 25.1, 23.5, 21.8, 20.5], "line": [115.0, 83.3, 67.3, 57.6, 46.4, 38.0, 31.3, 28.0, 24.7, 22.2]}, "RPBE": {"bulk": 20.5, "film": [64.5, 51.3, 44.3, 39.8, 34.5, 30.3, 27.0, 25.3, 23.6, 22.3], "line": [120.0, 87.0, 70.5, 60.5, 48.9, 40.2, 33.3, 29.9, 26.6, 24.0]}}, "least_and_most_of_the_orientations_tried_in_r²SCAN_uohm_cm": {"film": {"5 nm": [20.9, 46.5], "10 nm": [16.6, 33.8], "20 nm": [14.2, 27.7]}, "line": {"5 nm": [34.6, 69.9], "10 nm": [24.1, 45.3], "20 nm": [18.6, 33.2]}}, "by_top_face_in_r²SCAN_uohm_cm": {"(001), with the current along [100]": {"film": {"5 nm": 20.9, "10 nm": 16.6, "20 nm": 14.2}, "line": {"5 nm": 40.6, "10 nm": 26.0, "20 nm": 18.6}}, "(001), with the current at right angles to [100]": {"film": {"5 nm": 32.2, "10 nm": 24.7, "20 nm": 20.6}, "line": {"5 nm": 68.2, "10 nm": 41.7, "20 nm": 28.5}}, "(100), with the current along [001]": {"film": {"5 nm": 43.8, "10 nm": 33.4, "20 nm": 27.7}, "line": {"5 nm": 66.2, "10 nm": 44.6, "20 nm": 33.2}}, "(100), with the current at right angles to [001]": {"film": {"5 nm": 46.5, "10 nm": 32.1, "20 nm": 24.3}, "line": {"5 nm": 68.2, "10 nm": 41.7, "20 nm": 28.5}}, "(010), with the current along [100]": {"film": {"5 nm": 28.6, "10 nm": 20.7, "20 nm": 16.3}, "line": {"5 nm": 40.6, "10 nm": 26.0, "20 nm": 18.6}}, "(010), with the current at right angles to [100]": {"film": {"5 nm": 44.2, "10 nm": 33.7, "20 nm": 27.7}, "line": {"5 nm": 66.2, "10 nm": 44.6, "20 nm": 33.2}}, "(110), with the current along [001]": {"film": {"5 nm": 43.1, "10 nm": 33.2, "20 nm": 27.6}, "line": {"5 nm": 66.3, "10 nm": 44.6, "20 nm": 33.2}}, "(110), with the current at right angles to [001]": {"film": {"5 nm": 41.0, "10 nm": 29.1, "20 nm": 22.6}, "line": {"5 nm": 60.8, "10 nm": 37.9, "20 nm": 26.5}}, "(101), with the current along [10-1]": {"film": {"5 nm": 39.5, "10 nm": 28.4, "20 nm": 22.5}, "line": {"5 nm": 60.6, "10 nm": 38.6, "20 nm": 27.4}}, "(101), with the current at right angles to [10-1]": {"film": {"5 nm": 42.2, "10 nm": 29.6, "20 nm": 22.9}, "line": {"5 nm": 68.6, "10 nm": 42.0, "20 nm": 28.7}}, "(011), with the current along [100]": {"film": {"5 nm": 22.6, "10 nm": 17.3, "20 nm": 14.6}, "line": {"5 nm": 40.8, "10 nm": 26.2, "20 nm": 18.7}}, "(011), with the current at right angles to [100]": {"film": {"5 nm": 32.8, "10 nm": 25.3, "20 nm": 21.2}, "line": {"5 nm": 66.0, "10 nm": 41.2, "20 nm": 28.7}}, "(111), with the current along [10-1]": {"film": {"5 nm": 38.8, "10 nm": 28.2, "20 nm": 22.4}, "line": {"5 nm": 60.6, "10 nm": 38.6, "20 nm": 27.4}}, "(111), with the current at right angles to [10-1]": {"film": {"5 nm": 40.0, "10 nm": 28.6, "20 nm": 22.4}, "line": {"5 nm": 66.0, "10 nm": 40.8, "20 nm": 28.2}}}, "mean_resistivity_of_a_10_nm_line": {"range_across_methods_as_percent_of_their_mean": 11.0, "over_copper's_in_the_same_functional": {"r²SCAN": 4.45, "PBEsol": 4.73, "RPBE": 4.63}}, "mean_resistivity_of_a_5_nm_line": {"range_across_methods_as_percent_of_their_mean": 8.2, "over_copper's_in_the_same_functional": {"r²SCAN": 3.84, "PBEsol": 4.01, "RPBE": 3.92}}, "run_times": ["r²SCAN relaxation of the crystal, with a search for lower electronic states, in the DFT code (6 atoms): 129 s on 16 vCPUs (AMD EPYC).", "PBEsol relaxation of the crystal, with a search for lower electronic states, in the DFT code (6 atoms): 76 s on 32 vCPUs (AMD EPYC).", "RPBE relaxation of the crystal, with a search for lower electronic states, in the DFT code (6 atoms): 61 s on 32 vCPUs (AMD EPYC).", "r²SCAN phonons and phonon-limited resistivity, in the DFT code (6 atoms): 1,227 s on 32 vCPUs (AMD EPYC).", "PBEsol phonons and phonon-limited resistivity, in the DFT code (6 atoms): 649 s on 32 vCPUs (AMD EPYC).", "RPBE phonons and phonon-limited resistivity, in the DFT code (6 atoms): 527 s on 32 vCPUs (AMD EPYC)."]}